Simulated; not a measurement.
{"formula": "SrAgP", "space_group": "P6_3/mmc", "property": "Raman spectrum", "method": {"name": "harmonic modes at Γ, from force constants, Born charges and Raman tensors by perturbation theory in r²SCAN, with Placzek's formula for a powder's areas at 532 nm and 300 K, off resonance", "program": "The DFT code, with our own scripts for the modes, their symmetries and their areas", "known_error": "In our tests on 40 insulators, half of 110 measured Raman lines were met within 1.4%, and nine in ten within 7%."}, "notes": ["Strongest means of largest area. Widths aren't calculated, and a narrow line may stand taller.", "Only a few kinds of bond are examined in naming a mode's motion, so it may also stretch others."], "caution": "Some of these results are doubtful; see the notes after them.", "values": {"lines_allowed_by_symmetry": 2, "strongest_line_cm-1": null, "strongest_line_percent_of_area": null, "strongest_line_efficiency_1e-9_per_cm_per_sr": null, "total_efficiency_1e-9_per_cm_per_sr": null, "lines": [{"frequency_cm-1": 77, "symmetry": "E2g", "area_percent_of_strongest": null, "kinetic_energy_and_motion": "Ag 86%"}, {"frequency_cm-1": 241, "symmetry": "E2g", "area_percent_of_strongest": null, "kinetic_energy_and_motion": "P 86%; stretches Ag–P"}], "optical_modes_by_where_symmetry_allows_them": {"Raman": "2E2g", "infrared": "2A2u + 2E1u", "neither Raman nor infrared": "2B1g + B2u + E2u"}, "mean_electronic_permittivity": 11.04}, "structure": {"cell": {"a": 4.407, "c": 8.321}, "sites": [["Sr", "2a", 0, 0, 0], ["Ag", "2c", "1/3", "2/3", 0.25], ["P", "2d", "1/3", "2/3", 0.75]], "relaxed_in": "r²SCAN", "starting_structure": "a measured one from the Crystallography Open Database"}, "ground_state": {"method": "r²SCAN", "program": "dft", "energy_above_hull_meV_per_atom": 0, "magnetic_order": "none"}, "notes_on_the_results": {"notes": ["In r²SCAN the least direct gap is only 0.59 eV, under our limit of 0.7 eV, below which a response of third order depends strongly on the gap, and may not be converged. So the lines' areas are unsettled, and nothing that rests on them counts as a value.", "By the unsettled areas, the line of largest area, at 241 cm⁻¹ and of symmetry E2g, has an efficiency of 8036 × 10⁻⁹ per cm and steradian, and 78% of the area of all the lines. Together, they have 10271 × 10⁻⁹ per cm and steradian.", "With a least direct gap of only 0.59 eV in r²SCAN, the Raman strengths are rough, and in our test a gap of 1.2 eV gave ZnO the wrong strongest line. They grow fast as a gap narrows, so any error in the gap shows in them, and a laser of 2.33 eV that is near the real gap, or above it, gives other strengths, by resonance.", "A separate calculation of its harmonic spectrum, by frozen waves, found no imaginary mode at its own wavevectors.", "The remaining notes are on the crystal's structure and ground state.", "At its size, the gap in r²SCAN is typically 20 to 40% too narrow, by our tests, and can be under half the real one."]}, "run_times": {"this_property": ["r²SCAN DFPT Γ-point phonons, permittivity and Born charges with their ground state (6 atoms, 405 k-points, further k-points of its own for the field's response): 49 s on 16 vCPUs (AMD EPYC).", "r²SCAN DFPT Raman tensors and χ⁽²⁾ with their ground state (6 atoms, 75 k-points, 500-point k-mesh for the density and further k-points of its own for the field's response): 3.6 min on 16 vCPUs (AMD EPYC).", "Together these used 70 vCPU-minutes."]}}